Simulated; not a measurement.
{"formula": "Ag2ZnFeF7", "space_group": "Imma", "property": "lattice thermal conductivity", "of": {"temperature_K": 300}, "method": {"name": "the phonons' Boltzmann equation with three-phonon, four-phonon and isotope scattering but none by spins, and wave-like tunnelling between branches, on forces from r²SCAN+U", "program": "The DFT code, phono3py 4.13 and FourPhonon 1.3, with our own scripts for the force constants", "known_error": "In our tests near 300 K, some in PBEsol, crystals that were too anharmonic for this method or had imaginary modes came out at 0.3 to 4 times the measured value."}, "notes": ["The crystal is taken as perfectly ordered, and any mixing of its elements on one kind of site, as in a solid solution, would usually lower the conductivity, and greatly if their masses differ widely.", "The forces are those of the antiferromagnetic state that was calculated, at 0 K. Heat that the spins carry is left out, and so is their scattering of phonons. That scattering would lower the lattice's part, above all where the spins are disordered. In our test at 300 K, MnF₂, MnO and MnTe, and NiO and Fe₂O₃ with a U, came out at 0.7 to 1.4 times their measured conductivities, but Cr₂O₃ at 3.4 times.", "An element's sites are numbered in the order in which the structure lists them.", "Wavevectors q are in the reciprocal axes of the conventional cell. After ≡ comes the shortest equivalent one.", "The remaining notes are on the crystal's structure and ground state.", "In our tests on five chlorides and bromides, the gap in r²SCAN with a U was up to 1.5 eV too narrow. We have tested no fluoride, whose gap may be several eV too narrow.", "r²SCAN+U can choose the wrong magnetic order, or give one to a crystal that really has none."], "caution": "Some of these results are doubtful; see the notes after them.", "structure": {"cell": {"a": 7.467, "b": 10.398, "c": 7.572}, "sites": [["Ag", "4a", 0, 0, 0], ["Ag", "4c", 0.25, 0.25, 0.25], ["Zn", "4b", 0, 0, 0.5], ["Fe", "4d", 0.25, 0.25, 0.75], ["F", "4e", 0, 0.25, 0.8297], ["F", "8h", 0, 0.0965, 0.2723], ["F", "16j", 0.2012, 0.1205, 0.5759]], "relaxed_in": "r²SCAN+U (U = 2.5 eV on Fe)", "starting_structure": "a guess, made by putting other elements into another crystal's structure, and relaxing or resizing it with learned potentials"}, "values": {"conductivity_W_per_m_K": null}, "ground_state": {"method": "r²SCAN+U", "program": "dft", "energy_above_hull_meV_per_atom": 9, "magnetic_order": "antiferromagnetic"}, "notes_on_the_results": {"notes": ["The conductivity isn't settled, since at 300 K the calculated widths of its phonons are on average 13.2% of their frequencies, and we trust this perturbation theory only up to 8%. Without four-phonon scattering, whose calculated rates are unsure once they are so high, the mean width would be 8.2%. The fitted force constants give no imaginary phonon.", "The solution itself came to 1.09 W/(m K), as a mean over directions. That and the figures below may be far off, and count as no values. In our tests, crystals that were too anharmonic mostly came out at 0.4 to 0.9 times their measured conductivities, but CuI at 4 times. The force constants were fitted to the forces in 64 randomly displaced supercells, with Born charges found by perturbation theory with PBEsol+U, on the crystal as relaxed in that, with a U of 3.5 eV on Fe.", "By direction, the solution came to 1.12 W/(m K) along a, 1.16 along b and 0.98 along c.", "The heat capacity is 2.74 MJ/(m³ K). In displacements as large as classical thermal motion's, the cubic forces are 25% of the harmonic ones. The strongest bonds set that figure, which says little of a loosely held atom. Over all the modes, most of which carry little heat, the phonons' widths are on average 13.2% of their frequencies, and would be 8.2% without four-phonon scattering. Four-phonon collisions make 29% of the scattering of those that carry the heat.", "Half of the heat is carried by phonons below 112 cm⁻¹, and nine tenths below 451, in a spectrum that reaches 585. Half is carried by free paths of over 0.49 nm, in modes that hold 9.0% of the heat capacity. Half is carried by phonons that are faster than 1.6 km/s, and half by those that live longer than 0.32 ps. These medians follow whichever modes still carry the heat, so more scattering can raise them.", "By frequency, in steps of 50 cm⁻¹ from zero, the shares of the heat are 35, 13, 8, 5, 9, 7, 4, 3, 5 and 6%, with 5% above 500. By branch, counted from the lowest at each wavevector, the first 6 carry 17, 13, 2, 1, 1 and 1%, and the other 60 together 64%.", "These are the 8 modes with the largest shares of the heat on this mesh of 250 wavevectors, each with its number of equivalent wavevectors, its frequency, speed and lifetime, and their joint share: branch 2 at q = (1/5, 1/5, 0), ×4, 23 cm⁻¹, 1.8 km/s, 12 ps, 3.9%; branch 1 at q = (0, 1/5, 0), ×2, 14 cm⁻¹, 2.1 km/s, 21 ps, 3.6%; branch 1 at q = (0, 0, 1/5), ×2, 18 cm⁻¹, 2.0 km/s, 12 ps, 3.0%; branch 2 at q = (0, 1/5, 1/5), ×4, 23 cm⁻¹, 1.9 km/s, 6.6 ps, 2.4%; branch 1 at q = (0, 1/5, 1/5), ×4, 20 cm⁻¹, 1.6 km/s, 9.3 ps, 2.4%; branch 1 at q = (1/5, 1/5, 0), ×4, 22 cm⁻¹, 1.6 km/s, 8.3 ps, 2.2%; branch 2 at q = (0, 0, 1/5), ×2, 19 cm⁻¹, 1.9 km/s, 7.4 ps, 1.7%; branch 2 at q = (0, 1/5, 0), ×2, 15 cm⁻¹, 2.4 km/s, 7.2 ps, 1.6%. The modes nearest Γ also stand for the longer waves that the mesh misses, so their shares, and those of the lowest frequencies, depend on the mesh. The four-phonon rates are sampled at random, so the lifetime and share of a mode that is scattered mostly that way can be far off.", "It would be 24% higher without four-phonon scattering, the same with one isotope of each element, and the same by relaxation times. Tunnelling between modes gives 65% of it, or 0.71 W/(m K), which is left out of the shares of the heat above. Our own correction for the longest sound waves, which phono3py's mesh samples poorly, gives 3% of the conductivity. In grains of 100 nm, whose walls scatter every phonon, it is 1.07 W/(m K), or 98% as much. That includes 0.71 W/(m K) of tunnelling, which was calculated again with the walls' scattering added to the modes' widths. Of the heat in those grains, tunnelling aside, half is carried below 128 cm⁻¹ and nine tenths below 456, and the lowest three branches carry 28%. With tunnelling, the conductivity within such a grain is 1.10 W/(m K) along a, 1.14 along b and 0.96 along c. Tunnelling isn't calculated again for the mean values without four-phonon scattering and with one isotope of each element, but is held at 0.71 W/(m K).", "By the fitted force constants, the lowest optical mode at Γ is 34 cm⁻¹, with 100% of its kinetic energy on F (69% on F3 and 31% on F2); and the lowest mode of the waves that double the cell, at the zone-boundary point q = (0, 0, 1) ≡ (0, 1, 0), is 18 cm⁻¹, with 61% of its kinetic energy on F (48% on F3 and 13% on F2), 21% on Ag (21% on Ag1) and 18% on Zn. Under 40 cm⁻¹ the fit can be off by tens of cm⁻¹, and can hide a weak instability. A mode can be low because its atoms are heavy, so these shares needn't show which atom is held most loosely.", "At 300 K its phonons are strongly damped. Heat then also shifts their frequencies, which is left out, and can change the value by a third or more.", "A separate calculation of its harmonic spectrum, by frozen waves, found no imaginary mode at its own wavevectors."]}, "run_times": {"this_property": ["Drawing of randomly displaced supercells: 2 s on 4 vCPUs (AMD EPYC).", "r²SCAN+U single point, 68 runs (spin-polarised): from 14 s (66 atoms, 9 k-points) to 97 s (110 atoms, 12 k-points) on 16 vCPUs (AMD EPYC), summing to 56 min.", "PBEsol+U single point (22 atoms, 3×3×3 k-mesh, spin-polarised): 14 s on 4 vCPUs (AMD EPYC).", "PBEsol+U single point (22 atoms, 5×5×5 k-mesh, spin-polarised): 13 s on 16 vCPUs (AMD EPYC).", "PBEsol+U relaxation (22 atoms, 3×3×3 k-mesh, spin-polarised, 5 steps): 16 s on 16 vCPUs (AMD EPYC).", "PBEsol+U single point with band energies, 2 runs (22 atoms, 5×5×5 k-mesh, spin-polarised): 20 s (bands at 43 k-points) and 22 s (bands at 80 k-points) on 16 vCPUs (AMD EPYC).", "PBEsol+U DFPT permittivity and Born charges with their ground state (22 atoms, 72 k-points, further k-points of its own for the field's response, spin-polarised): 1.7 min on 16 vCPUs (AMD EPYC).", "phono3py and FourPhonon, phonon Boltzmann transport with three-phonon scattering and randomly sampled four-phonon processes, after a fit of force constants to given forces (22 atoms, 250 three-phonon q-points): 6.0 min on 16 vCPUs (AMD EPYC).", "Together these used 17 vCPU-hours."]}}